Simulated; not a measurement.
{"formula": "LaHP2O7·3H2O", "space_group": "Aea2", "property": "refractive index and optical absorption", "method": {"name": "r²SCAN+rVV10 by independent particles, moved to HSE06's gap, without excitons, local fields, phonons or spin–orbit coupling", "program": "dft", "known_error": "In our tests on 54 crystals with direct gaps over 1.2 eV, it missed the refractive index measured below the gap by 3% on average, while Abbe numbers were about a quarter too high, and absorption near the edge was often only half the measured."}, "notes": ["Local fields would lower the index and the absorption most for light polarised perpendicular to its layers. In our tests on four layered semiconductors, that index less the one within the layers was 0.2 to 0.6 too high, so a large birefringence may be half the real one, and a small one many times too small or of the wrong sign. r²SCAN+rVV10 misplaces the f levels of La, so the transitions from or to them are unreliable.", "The onsets share the error of HSE06's gap. In our tests on 19 crystals other than halides to which it gave over 6 eV, HSE06 missed the measured gap, mostly an edge of absorption, by 0.65 eV on average, and was usually too narrow.", "The remaining notes are on the crystal's structure and ground state.", "The gap in r²SCAN+rVV10 is typically 20 to 30% too narrow, by our tests."], "structure": {"cell": {"a": 13.551, "b": 18.19, "c": 6.769}, "sites": [["La", "8b", 0.0701, 0.2077, 0.0026], ["H", "8b", 0.0856, 0.3852, 0.0797], ["H", "8b", 0.0461, 0.3812, 0.861], ["H", "8b", 0.114, 0.0501, 0.772], ["H", "8b", 0.0848, 0.114, 0.6299], ["H", "8b", 0.159, 0.0673, 0.2104], ["H", "8b", 0.2106, 0.1365, 0.2984], ["H", "8b", 0.2612, -0.0362, 0.2015], ["P", "8b", 0.1392, 0.4227, 0.503], ["P", "8b", 0.1648, 0.2694, 0.4958], ["O", "8b", 0.0386, 0.4039, 0.5809], ["O", "8b", 0.0451, 0.3566, 0.9891], ["O", "8b", 0.0968, 0.2559, 0.671], ["O", "8b", 0.0975, 0.273, 0.3146], ["O", "8b", 0.1177, 0.1034, 0.7545], ["O", "8b", 0.1412, 0.4505, 0.2918], ["O", "8b", 0.1477, 0.1182, 0.2499], ["O", "8b", 0.1934, 0.4782, 0.6423], ["O", "8b", 0.2098, 0.3517, 0.5196], ["O", "8b", 0.2475, 0.2201, 0.9792]], "relaxed_in": "r²SCAN+rVV10", "starting_structure": "a measured one from the Crystallography Open Database"}, "values": {"refractive_index_at_long_wavelengths": 1.57, "electronic_permittivity": 2.48, "refractive_index_at_589_nm": 1.58, "refractive_index_at_589_nm_by_polarisation": {"along a": 1.6, "along b": 1.57, "along c": 1.58}, "birefringence_at_long_wavelengths": 0.025, "birefringence_at_589_nm": 0.027, "abbe_number": 76, "onset_of_direct_absorption_at_1_per_μm_eV": 7.25, "onset_above_band_gap_eV": 0.09, "onset_of_direct_absorption_at_10_per_μm_eV": 7.68, "direct_absorption_at_589_nm_per_μm": 0, "efficiency_of_an_ideal_solar_cell_0.5_μm_thick_by_direct_absorption_percent": 0.0}, "ground_state": {"method": "r²SCAN+rVV10", "program": "dft", "energy_above_hull_meV_per_atom": 19, "magnetic_order": "none"}, "notes_on_the_results": {"notes": ["Every transition is moved up by 1.37 eV, which makes the least direct gap 7.15 eV, as in HSE06. That is also its band gap.", "The transition across r²SCAN+rVV10's least direct gap, at Γ, is forbidden or nearly so: its Kane energy 2|p|²/m is under 0.01 eV. The first transition at that point whose mean Kane energy is 1 eV or more lies 1.47 eV higher.", "Some polarisation reaches 1 per μm at 7.23 eV, and at 7.49 eV all of them do, a spread of 0.26 eV. By axis, it is first reached at 7.37 eV along a, 7.49 eV along b and 7.23 eV along c.", "Up to 14 eV, the mean ε₂, smoothed, has peaks of 0.51 at 7.8 eV and 2.8 at 11.8 eV."]}, "run_times": {"this_property": ["HSE06 single point (80 atoms, 6 k-points): 1.8 min on 32 vCPUs (Intel Xeon).", "r²SCAN+rVV10 single point with independent-particle optics, 2 runs (80 atoms, 24 k-points): 91 s (1 k-point for the optics, 190 empty bands) and 12 min (258 empty bands) on 16 vCPUs (AMD EPYC).", "Together these used 4.6 vCPU-hours."]}}